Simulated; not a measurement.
{"formula": "RhSeBr", "space_group": "C2/m", "property": "electric field gradients and quadrupole couplings", "method": {"name": "r²SCAN+rVV10", "program": "dft", "known_error": "In our tests on 74 crystals, 83 quadrupole couplings of various elements lay typically 10% from the measured ones, and within 25% four times in five, though small ones can be far off."}, "notes": ["The gradients are for atoms at rest. Vzz is the tensor's principal value of largest size. A coupling is the size of eQVzz/h, for the isotope's tabulated quadrupole moment Q (Stone, IAEA, INDC(NDS)-0833, 2021)."], "caution": "Some of these results are doubtful; see the notes after them.", "structure": {"cell": {"a": 13.191, "b": 3.562, "c": 6.516, "beta": 118.03}, "sites": [["Rh", "4i", 0.2484, 0, 0.2381], ["Se", "4i", 0.3576, 0, 0.0264], ["Br", "4i", 0.1234, 0, 0.4516]], "relaxed_in": "r²SCAN+rVV10", "starting_structure": "a calculated one, made by putting other elements into a structure from the Materials Project or the Crystallography Open Database and relaxing it with the learned potential PET-OMat"}, "values": {"sites": {"Rh": {"Vzz_1e21_V_per_m2": -2.4, "asymmetry": 0.85}, "Se": {"Vzz_1e21_V_per_m2": -10.1, "asymmetry": 0.68}, "Br": {"Vzz_1e21_V_per_m2": 10.5, "asymmetry": 0.48, "Vzz_axis": "at 53° to its shortest bond (to Rh)", "isotope": "79Br", "quadrupole_coupling_size_MHz": 78.7, "highest_NQR_line_MHz": 40.8}}}, "ground_state": {"method": "r²SCAN+rVV10", "program": "dft", "energy_above_hull_meV_per_atom": 0, "magnetic_order": "none"}, "notes_on_the_results": {"notes": ["By Löwdin's projections, Br's p orbital along the axis of Vzz holds 1.72 electrons, and the two across it 1.79 each on average. These counts move charge from anions to cations, so they compare only between sites with like neighbours, and to about 0.03 electron. In our tests an imbalance of under 0.2 electron followed the gradient poorly.", "Where the asymmetry is near 1, Vzz's sign and axis say little.", "The remaining notes are on the crystal's structure and ground state.", "In our tests on compounds of Rh, Ir, Pd, Pt or Au with oxygen or a halogen, so narrow a gap in r²SCAN+rVV10 was typically 45 to 65% narrower than HSE06's, which may itself be too wide."]}, "run_times": {"this_property": ["r²SCAN+rVV10 single point with electric field gradients (6 atoms, 288 k-points): 18 s on 4 vCPUs (Intel Xeon).", "r²SCAN+rVV10 single point (6 atoms, 288 k-points): 25 s on 4 vCPUs (Intel Xeon).", "Together these used 2.9 vCPU-minutes."]}}